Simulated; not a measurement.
{"formula": "LuAuSn", "space_group": "F-43m", "property": "band gap under pressure", "method": {"name": "r²SCAN, from cells of slightly less and more volume with the shape and atoms relaxed, at 0 K", "program": "dft", "known_error": "In our tests of r²SCAN on nine mostly stiff crystals without moments, the gap's dE/d ln V was on average 1.0 eV from the measured one and its dE/dP 7 meV per GPa, though a soft crystal's error per GPa can be many times that."}, "notes": ["The remaining notes are on the crystal's structure and ground state.", "In an intermetallic compound, boride, carbide or silicide of a transition metal, the gap in r²SCAN can be too wide as well as too narrow."], "caution": "Some of these results are doubtful; see the notes after them.", "values": {"gap_slope_with_pressure_meV_per_GPa": 7.5, "gap_slope_with_log_volume_eV": -0.71, "least_direct_gap_slope_with_log_volume_eV": -8.5, "hydrostatic_bulk_modulus_GPa": 95.1}, "structure": {"cell": {"a": 6.603}, "sites": [["Lu", "4a", 0, 0, 0], ["Au", "4c", 0.25, 0.25, 0.25], ["Sn", "4b", 0.5, 0.5, 0.5]], "relaxed_in": "r²SCAN", "starting_structure": "a measured one from the Crystallography Open Database"}, "ground_state": {"method": "r²SCAN", "program": "dft", "energy_above_hull_meV_per_atom": 0, "band_gap_eV": 0.07, "band_gap_with_spin_orbit_eV": 0.0, "magnetic_order": "none"}, "notes_on_the_results": {"notes": ["With 1% less and more volume (steps of 0.01 in ln V), and the shape and atoms relaxed, the pressure changes by +0.97 and −0.93 GPa, which is a bulk modulus of 95.1 GPa.", "The r²SCAN gap changes by +7 meV when squeezed and by −7 meV when stretched, so dE/d ln V is −0.71 eV and dE/dP is 7.5 meV per GPa.", "The least direct gap changes by +86 meV when squeezed and by −84 meV when stretched, so its dE/d ln V is −8.50 eV and its dE/dP is 89.4 meV per GPa.", "A slope of under 1 eV in the volume is within the method's error, so even its sign is unsure.", "Spin–orbit coupling closes the gap in r²SCAN, so these values, which leave it out, may be far off."]}, "run_times": {"this_property": ["r²SCAN relaxation in a fixed cell, 3 runs (3 atoms, 14×14×14 k-mesh, 1 step): 17 to 18 s each on 4 vCPUs (AMD EPYC), summing to 53 s.", "r²SCAN single point with band energies, 2 runs (3 atoms, 9×9×9 k-mesh, bands at 108 k-points): 12 to 13 s each on 4 vCPUs (AMD EPYC).", "Together these used 5.2 vCPU-minutes."]}}